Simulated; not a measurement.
{"formula": "Ti2ON2", "space_group": "P1", "property": "relaxed structure and formation energy", "method": {"name": "r²SCAN", "program": "dft", "known_error": "On compounds other than oxides and halides in our tests, it missed measured formation enthalpies by 0.06 eV per atom and volumes by 1.6% on average. Its competing phases and elements may have used any of our builds. Put on one zero, their energies agreed within 0.13 meV per atom in nine of ten, but about one magnetic run in fifty ended in another state."}, "notes": ["A learned potential took the relaxation's first steps, and DFT finished it. No distortion of lower symmetry was looked for, except any that an order of spins or orbitals brings, so the crystal may be unstable against one.", "The hull is built from a list of measured and predicted phases of these elements, in the same method. Most of those were relaxed by a learned potential and then loosely by DFT, which in a few left the potential's cell as it was.", "In our tests the cohesive energies of 22 transition metals missed by 0.4 eV per atom on average, and a compound carries its elements' errors in proportion.", "A label such as Ti1 counts that element's sites, in the structure's order.", "The formation energy is relative to ω-Ti (lower in r²SCAN than its usual form), O₂ molecules and N₂ molecules.", "The gap in r²SCAN is typically 20 to 30% too narrow, by our tests."], "structure": {"cell": {"a": 8.154, "b": 8.168, "c": 8.165, "alpha": 109.5, "beta": 109.37, "gamma": 109.36}, "sites": [["Ti", "1a", 0, 0, 0], ["Ti", "1a", 0.0056, 0.5162, 0.4917], ["Ti", "1a", 0.0365, 0.2828, 0.8216], ["Ti", "1a", 0.2063, 0.2576, 0.5339], ["Ti", "1a", 0.2538, 0.0481, 0.7767], ["Ti", "1a", 0.2662, 0.5617, 0.311], ["Ti", "1a", 0.2936, 0.842, 0.0418], ["Ti", "1a", 0.452, 0.8022, 0.7549], ["Ti", "1a", 0.4885, 0.578, 0.0713], ["Ti", "1a", 0.5061, 0.0873, 0.5849], ["Ti", "1a", 0.5548, 0.3083, 0.3308], ["Ti", "1a", 0.7124, 0.7597, 0.5384], ["Ti", "1a", 0.7344, 0.0469, 0.2755], ["Ti", "1a", 0.7615, 0.5444, 0.7843], ["Ti", "1a", 0.7973, 0.3454, 0.0397], ["Ti", "1a", 0.97, 0.8103, 0.2512], ["O", "1a", 0.0169, 0.2776, 0.0603], ["O", "1a", 0.2433, 0.5927, 0.0566], ["O", "1a", 0.2844, 0.0965, 0.0655], ["O", "1a", 0.4779, 0.3268, 0.5606], ["O", "1a", 0.7028, 0.5421, 0.0168], ["O", "1a", 0.714, 0.7852, 0.7992], ["O", "1a", 0.7634, 0.8226, 0.3374], ["O", "1a", 0.9756, 0.2769, 0.5618], ["N", "1a", 0.0228, 0.7723, 0.0211], ["N", "1a", 0.0257, 0.5976, 0.2978], ["N", "1a", 0.2022, 0.7776, 0.7506], ["N", "1a", 0.2122, 0.0001, 0.5129], ["N", "1a", 0.2598, 0.5072, 0.5222], ["N", "1a", 0.2997, 0.3275, 0.8286], ["N", "1a", 0.4763, 0.4984, 0.2737], ["N", "1a", 0.4891, 0.8248, 0.5161], ["N", "1a", 0.5156, 0.0425, 0.3258], ["N", "1a", 0.5268, 0.0944, 0.8419], ["N", "1a", 0.5271, 0.8128, 0.0147], ["N", "1a", 0.7419, 0.2751, 0.2396], ["N", "1a", 0.7944, 0.3191, 0.7808], ["N", "1a", 0.7976, 0.5584, 0.5655], ["N", "1a", 0.9727, 0.0123, 0.7395], ["N", "1a", 0.9886, 0.0617, 0.2469]], "relaxed_in": "r²SCAN", "before_relaxation": {"source": "a calculated one from the Materials Project", "space_group": "P1", "cell": {"a": 8.216, "b": 8.227, "c": 8.228, "alpha": 109.52, "beta": 109.43, "gamma": 109.34}, "sites": [["Ti", "1a", 0, 0, 0], ["Ti", "1a", 0.0055, 0.5166, 0.4913], ["Ti", "1a", 0.0376, 0.283, 0.824], ["Ti", "1a", 0.2046, 0.257, 0.5356], ["Ti", "1a", 0.2532, 0.0488, 0.7781], ["Ti", "1a", 0.2651, 0.5621, 0.312], ["Ti", "1a", 0.2956, 0.8451, 0.0434], ["Ti", "1a", 0.45, 0.8031, 0.7544], ["Ti", "1a", 0.4881, 0.5808, 0.0748], ["Ti", "1a", 0.5054, 0.0895, 0.5877], ["Ti", "1a", 0.5569, 0.3092, 0.3329], ["Ti", "1a", 0.71, 0.7588, 0.5393], ["Ti", "1a", 0.7347, 0.0477, 0.2769], ["Ti", "1a", 0.7612, 0.545, 0.7852], ["Ti", "1a", 0.7976, 0.3476, 0.0403], ["Ti", "1a", 0.969, 0.8115, 0.2504], ["O", "1a", 0.0176, 0.2786, 0.0622], ["O", "1a", 0.2443, 0.5956, 0.0591], ["O", "1a", 0.2863, 0.0986, 0.0669], ["O", "1a", 0.4774, 0.3278, 0.5633], ["O", "1a", 0.7029, 0.5444, 0.018], ["O", "1a", 0.7128, 0.7856, 0.7997], ["O", "1a", 0.7618, 0.8238, 0.3388], ["O", "1a", 0.975, 0.277, 0.5639], ["N", "1a", 0.0239, 0.7739, 0.0221], ["N", "1a", 0.0262, 0.5998, 0.299], ["N", "1a", 0.2005, 0.778, 0.7499], ["N", "1a", 0.2106, 0.0001, 0.5138], ["N", "1a", 0.2588, 0.5065, 0.5224], ["N", "1a", 0.3005, 0.3286, 0.8317], ["N", "1a", 0.4765, 0.4993, 0.2762], ["N", "1a", 0.4872, 0.8261, 0.5168], ["N", "1a", 0.5168, 0.0442, 0.3286], ["N", "1a", 0.5271, 0.0964, 0.8442], ["N", "1a", 0.527, 0.815, 0.0151], ["N", "1a", 0.742, 0.2758, 0.2398], ["N", "1a", 0.795, 0.3203, 0.7827], ["N", "1a", 0.7987, 0.5594, 0.5674], ["N", "1a", 0.9724, 0.012, 0.7407], ["N", "1a", 0.9875, 0.0622, 0.2472]]}}, "values": {"formation_energy_eV_per_atom": -2.13, "energy_above_hull_meV_per_atom": 62, "cohesive_energy_eV_per_atom": 6.49, "band_gap_eV": 1.3, "gap_is_direct": false, "least_direct_gap_eV": 1.34, "density_g_per_cm3": 4.42, "volume_Å3_per_atom": 10.49, "magnetic_order": "none", "dimensions_of_bonding": 3, "is_polar": true, "nearest_neighbours_Å": {"Ti–N": 1.9, "Ti–O": 1.99}, "neighbours": {"Ti1 and Ti9": "3 N at 1.91 to 2.10 Å and 3 O at 1.99 to 2.15 Å", "Ti2, Ti5, Ti8 and Ti10": "5 N at 1.94 to 2.13 Å and 1 O at 2.11 to 2.18 Å", "Ti3": "3 N (1 at 1.90 and 2 at 2.03 Å) and 3 O (1 at 1.99, 1 at 2.02 and 1 at 2.17 Å)", "Ti4, Ti7, Ti12 and Ti15": "4 N at 1.98 to 2.09 Å and 2 O at 1.99 to 2.06 Å", "Ti6, Ti11 and Ti13": "4 N at 1.93 to 2.13 Å and 2 O at 2.08 to 2.16 Å", "Ti14": "3 N (2 at 1.94 and 1 at 1.99 Å) and 3 O (1 at 2.04, 1 at 2.10 and 1 at 2.11 Å) [TiN₃O₃ octahedron, angles 80 to 103°]", "Ti16": "4 N at 1.96 to 2.05 Å and 2 O at 2.05 and 2.12 Å", "O1, O2, O3, O4, O5, O6, O7 and O8": "4 Ti at 1.99 to 2.18 Å", "N1, N2, N3, N4, N5, N6, N7, N8, N9, N10, N11, N12, N13 and N14": "4 Ti at 1.91 to 2.13 Å", "N15 and N16": "4 Ti at 1.90 to 2.13 Å"}, "shortest_distances_of_other_pairs_Å": {"Ti–Ti": 2.95}, "lowest_mixture_of_other_formulas": [{"formula": "Ti8N9", "space_group": "P-1", "share_of_atoms": 0.637, "formation_energy_eV_per_atom": -1.872, "structure_is_from": "our own calculations"}, {"formula": "TiO2", "space_group": "I4_1/amd", "share_of_atoms": 0.3, "formation_energy_eV_per_atom": -3.326, "structure_is_from": "the Materials Project"}, {"formula": "N2", "space_group": "Pa-3", "share_of_atoms": 0.062, "formation_energy_eV_per_atom": -0.016, "structure_is_from": "the Materials Project"}], "energy_above_that_mixture_meV_per_atom": 62}, "notes_on_the_results": {"notes": ["Through its 1 to 3 O and 3 to 5 N, each Ti shares edges with 6 Ti, and corners with 6 Ti (Ti–N/O–Ti 121 to 133°).", "The TiO₂ in the mixture lies 14 meV per atom below its usual form, which is in space group P4_2/mnm (COD 9001681).", "Another structure of this formula, one from the Materials Project in space group P1 too, lies 3 meV per atom below the crystal, which counts as a tie, and has nearly the same volume.", "No moments survive from a start with parallel spins.", "The band gap is indirect, from a point near k = (0.22, −0.2, 0.16) to Γ. At their nearest, the two edges' k-points lie 0.25 Å⁻¹ apart. The least direct gap lies at Γ. Here k is in the reciprocal axes of the conventional cell."]}, "run_times": {"relaxation_and_ground_state": ["The learned potential PET-MAD, first guess at the structure, which DFT may not use (40 atoms): 12 s on 4 vCPUs (Intel Xeon).", "r²SCAN single point, 2 runs (40 atoms): 24 s (3×3×3 k-mesh, spin-polarised) and 63 s (96 k-points) on 16 vCPUs.", "r²SCAN relaxation (40 atoms, 3×3×3 k-mesh, 5 steps): 19 s on 16 vCPUs (AMD EPYC).", "r²SCAN single point with band energies, 2 runs (40 atoms, 3×3×3 k-mesh): 21 s (bands at 28 k-points) and 50 s (bands at 134 k-points) on 16 vCPUs (AMD EPYC).", "Together these used 48 vCPU-minutes."]}}